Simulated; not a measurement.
{"formula": "CuGaTe2", "space_group": "I-42d", "property": "point defect", "of": {"defect": "Cu on Ga's site"}, "method": {"name": "r²SCAN+rVV10 supercell at one k-point, searched from several starting structures in PBEsol, corrected for its size, and set against HSE06's band edges", "program": "VASP 6.6.1, with our DFT code for the band edges and the permittivity, and pydefect 0.10.1 for the correction", "known_error": "This sort of defect wasn't checked systematically, but donors' levels deeper than 0.1 eV were 0.4 eV from measured ones on average, and anion vacancies' 0.6 eV; formation energies were 0.5 eV off for Schottky and Frenkel pairs, nearly all in halides, and a like calculation of neutral oxygen vacancies was 0.8 eV off."}, "notes": ["Charges from 0 to −4 were calculated, in a supercell of 48 atoms whose images lie 11.2 Å apart. There, at one mean-value k-point, away from Γ, VASP relaxed 14 defect structures with PBEsol, and then, with r²SCAN+rVV10, the best at each charge that the defect held. A relaxation stops, often at its first step in the second functional, once it is predicted to gain under 4 meV more in the first or 8 meV in the second, and that gain is counted. One that runs out of steps may have up to 50 meV left. The size correction (after Kumagai and Oba) uses a static permittivity of 13.0 to 13.7 by axis.", "The remaining notes are on the crystal's structure and ground state.", "r²SCAN+rVV10 puts Cu's and Ag's filled d levels too high, so such a compound's gap is typically 0.6 to 1.1 eV too narrow, and can close.", "With spin–orbit coupling a gap in r²SCAN+rVV10 is usually too narrow, so it needn't be nearer the real one than the gap without."], "caution": "Some of these results are doubtful; see the notes after them.", "structure": {"cell": {"a": 5.998, "c": 11.964}, "sites": [["Cu", "4a", 0, 0, 0], ["Ga", "4b", 0, 0, 0.5], ["Te", "8d", 0.2383, 0.25, 0.125]], "relaxed_in": "r²SCAN+rVV10", "starting_structure": "a calculated one from the Materials Project"}, "values": {"host_band_gap_eV": 1.39, "stable_charges": [0, -1, -2], "further_charges_may_be_stable": true, "transition_levels": [{"charges": "0/-1", "above_valence_band_eV": 0.11, "below_conduction_band_eV": 1.28, "kind": "probably a shallow acceptor"}, {"charges": "-1/-2", "above_valence_band_eV": 0.41, "below_conduction_band_eV": 0.98}], "formation_energy_with_fermi_level_at_valence_band_top_eV": {"0": 0.72, "-1": 0.83, "-2": 1.24}, "formation_energy_with_fermi_level_in_mid_gap_eV": -0.15, "growth_for_these_energies": {"favours_the_defect": "most", "chemical_potentials_from_elements_at_0_K_eV": {"Cu": -0.16, "Ga": -1.12}, "in_equilibrium_with": ["solid Cu₂GaTe₃ from Alexandria"]}, "opposite_growth": {"chemical_potentials_from_elements_at_0_K_eV": {"Cu": 0.0, "Ga": -0.39}, "in_equilibrium_with": ["solid GaTe from the Materials Project"], "adds_to_formation_energy_eV": 0.58}, "unpaired_electrons": {"0": 0, "-1": 1, "-2": 0}}, "ground_state": {"method": "r²SCAN+rVV10", "program": "our DFT code", "energy_above_hull_meV_per_atom": 0, "magnetic_order": "none"}, "notes_on_the_results": {"notes": ["Aligned by the mean electrostatic potential, HSE06's valence-band top lies 0.40 eV below r²SCAN+rVV10's, and its conduction-band bottom 0.21 eV above r²SCAN+rVV10's, whose gap is 0.78 eV with the supercell's settings. These values leave out spin–orbit coupling, which narrows the ground state's gap by 0.19 eV. Unless it is said below, a deep level stays put while those edges move, so its depth changes by that edge's shift.", "At a charge of 0 and −1 the hole has a wide orbital made of the band's own states, so that hole's energy is counted from the valence-band top, and moves with it from r²SCAN to HSE06.", "At a charge of −2, it has 4 Te at 2.55 Å, where Ga had 4 Te at 2.64 Å. At a charge of −1, with one unpaired electron and 37% of the atoms' spin on three Cu and two Te, it has 4 Te at 2.55 Å, where Ga had 4 Te at 2.64 Å. At a charge of 0, it has 4 Te at 2.54 to 2.56 Å, where Ga had 4 Te at 2.64 Å.", "The following capture's numbers are only for information, and aren't settled, since a carrier has a wide orbital, which so small a cell confines. At a charge of −1 the defect can capture an electron from the conduction-band bottom, which frees 0.98 eV. The atoms then move, by 0.8 amu^½ Å in mass-weighted distance, and give 0.04 eV to phonons, so the emission peaks at 0.94 eV. Of that relaxation, 0.03 eV is the correction for the cell's size, mostly for the ions' polarisation beyond it. The motion and its forces are only those within the cell. They relax too little within the cell for the phonons' energy to be told from noise, but by a classical estimate the band is 0.11 eV wide at half its height at 300 K. As it came, that energy is 20 meV, for a Huang–Rhys factor of 2.1, which is only for information. The two states' parabolas cross 5.4 eV up, which is the classical barrier to capture without light. Any error in HSE06's gap passes into these energies.", "Where Cu has a partly filled d or f shell, its levels are less sure, since r²SCAN misplaces such a shell. No run was made at a positive charge, since the search stops where PBEsol shows no level of the defect's own for more holes, so such a state isn't ruled out.", "With the Fermi level less than 0.77 eV below the conduction-band bottom its energy is below zero, so it would form until it had pushed the Fermi level back.", "The level (0/−1) is probably shallow, since nearly all of its depth is the correction for the cell's size. Only the nearest neighbours are listed, so longer bonds may be left out.", "The remaining notes are on the crystal's structure and ground state.", "Learned potentials relaxed some other structures of this formula and put them higher, and DFT didn't calculate them, so one may still be lower."]}, "run_times": {"this_property": ["Our DFT code, r²SCAN single point, 2 runs (8 atoms): 7 s (75 k-points) and 12 s (200 k-points) on 4 vCPUs (AMD EPYC).", "Our DFT code, r²SCAN single point with band energies, 3 runs (8 atoms): from 9 s (147 k-points, bands at 3 k-points) to 21 s (147 k-points, bands at 70 k-points) on 4 vCPUs (AMD EPYC), summing to 39 s.", "Our DFT code, HSE06 single point with band energies (8 atoms, 75 k-points, bands at 2 k-points): 49 s on 16 vCPUs (AMD EPYC).", "Our DFT code, r²SCAN DFPT Γ-point phonons, permittivity and Born charges with their ground state (8 atoms, 147 k-points, further k-points of its own for the field's response): 54 s on 16 vCPUs (AMD EPYC).", "pydefect, finite-size charge corrections, 14 runs: 2 to 3 s each on 4 vCPUs, summing to 36 s.", "Its runs, timed or not, include those on the perfect crystal, and any on an element, but not those behind its hull of competing phases."]}}